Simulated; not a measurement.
{"series": "Core levels of the products of the adsorption of BF3 on bare silicides and aluminides", "what_changes": "the compound", "about": "These values are gathered from the members' own records, and the series may have further members that aren't given here. A pair of members is compared in the methods that have both. The methods disagree on it if two put it in opposite orders, each by more than any stated margin, and it's otherwise too close to tell if one is within that margin. Signs are counted likewise. A percentage is null where the mean size is within the margin. Agreement between methods doesn't show that they're right.", "quantities": [{"quantity": "B 1s binding energy from the Fermi level, in eV", "methods_and_checks": ["Plane-wave PAW DFT in VASP 6.6.1, as the difference of total energies with and without a core hole, corrected on a surface for the hole's periodic images. Each functional takes the same structure, which r²SCAN+rVV10 in our DFT code relaxed, mostly from a learned potential's proposal. Each element's binding energies are tied to one measured line, so the functionals' agreement on their size shows little, and it's their changes between members that test them. The runs have a frozen core, and on our test molecules r²SCAN's 2p shifts of Al, Si, P and S were on average 6 to 7% larger than all-electron PySCF's, by up to 0.6 eV, and some metals' were off by as large a share or more. A small shift whose initial- and final-state parts nearly cancel can be off by a larger one. A member with unlike atoms of an element gives the sort that its note names. Unless the quantity names an element, that atom can be of another element from one member to the next, as the one that binds comes first. Outside metals each face has its own zero, its vacuum level, so a change of binding energy between faces includes that of their potentials, and spectra wouldn't show it as it stands. Members can differ in their site and coverage, and their own records have the known errors."], "members": [{"member": "bare CoSi₂(111), ending in a Si–Co–Si trilayer", "note": "1s of B in BF2, bonded to 2 F, and to Co of the surface; its sort is unchecked against measurements", "r²SCAN": 191.36, "RPBE": 191.58, "PBEsol": 191.56}, {"member": "bare NiSi(010), in the setting Pnma, whose b is the shortest axis", "note": "1s of B in BF2, bonded to 2 F, and to Si of the surface; its sort is unchecked against measurements", "r²SCAN": 191.69, "RPBE": 191.82, "PBEsol": 191.78}], "agreement": {"margin": 0.1, "all methods": {"on_each_member's_sign": {"agree": 2, "disagree": 0}, "on_each_pair's_order": {"agree": 1, "disagree": 0}}, "RPBE against r²SCAN": {"on_each_member's_sign": {"agree": 2, "disagree": 0}, "on_each_pair's_order": {"agree": 1, "disagree": 0}, "mean_difference": 0.175, "mean_absolute_difference_as_percent_of_the_mean_size": 0.1, "mean_absolute_difference_in_changes_between_members_as_percent_of_their_mean_size": 27.3}, "PBEsol against r²SCAN": {"on_each_member's_sign": {"agree": 2, "disagree": 0}, "on_each_pair's_order": {"agree": 1, "disagree": 0}, "mean_difference": 0.145, "mean_absolute_difference_as_percent_of_the_mean_size": 0.1, "mean_absolute_difference_in_changes_between_members_as_percent_of_their_mean_size": 33.3}}}, {"quantity": "shift from free BF3's B bonded to 3 F, in eV", "methods_and_checks": ["Plane-wave PAW DFT in VASP 6.6.1, as the difference of total energies with and without a core hole, corrected on a surface for the hole's periodic images. Each functional takes the same structure, which r²SCAN+rVV10 in our DFT code relaxed, mostly from a learned potential's proposal. Each element's binding energies are tied to one measured line, so the functionals' agreement on their size shows little, and it's their changes between members that test them. The runs have a frozen core, and on our test molecules r²SCAN's 2p shifts of Al, Si, P and S were on average 6 to 7% larger than all-electron PySCF's, by up to 0.6 eV, and some metals' were off by as large a share or more. A small shift whose initial- and final-state parts nearly cancel can be off by a larger one. A member with unlike atoms of an element gives the sort that its note names. Unless the quantity names an element, that atom can be of another element from one member to the next, as the one that binds comes first. Outside metals each face has its own zero, its vacuum level, so a change of binding energy between faces includes that of their potentials, and spectra wouldn't show it as it stands. Members can differ in their site and coverage, and their own records have the known errors."], "members": [{"member": "bare CoSi₂(111), ending in a Si–Co–Si trilayer", "note": "1s of B in BF2, bonded to 2 F, and to Co of the surface; counted from free BF3's B bonded to 3 F; its sort is unchecked against measurements", "r²SCAN": -6.26, "RPBE": -6.13, "PBEsol": -5.99}, {"member": "bare NiSi(010), in the setting Pnma, whose b is the shortest axis", "note": "1s of B in BF2, bonded to 2 F, and to Si of the surface; counted from free BF3's B bonded to 3 F; its sort is unchecked against measurements", "r²SCAN": -6.5, "RPBE": -6.41, "PBEsol": -6.24}], "agreement": {"margin": 0.1, "all methods": {"on_each_member's_sign": {"agree": 2, "disagree": 0}, "on_each_pair's_order": {"agree": 1, "disagree": 0}}, "RPBE against r²SCAN": {"on_each_member's_sign": {"agree": 2, "disagree": 0}, "on_each_pair's_order": {"agree": 1, "disagree": 0}, "mean_difference": 0.11, "mean_absolute_difference_as_percent_of_the_mean_size": 1.7, "mean_absolute_difference_in_changes_between_members_as_percent_of_their_mean_size": 16.7}, "PBEsol against r²SCAN": {"on_each_member's_sign": {"agree": 2, "disagree": 0}, "on_each_pair's_order": {"agree": 1, "disagree": 0}, "mean_difference": 0.265, "mean_absolute_difference_as_percent_of_the_mean_size": 4.2, "mean_absolute_difference_in_changes_between_members_as_percent_of_their_mean_size": 4.2}}}, {"quantity": "F 1s binding energy from the Fermi level, in eV", "methods_and_checks": ["Plane-wave PAW DFT in VASP 6.6.1, as the difference of total energies with and without a core hole, corrected on a surface for the hole's periodic images. Each functional takes the same structure, which r²SCAN+rVV10 in our DFT code relaxed, mostly from a learned potential's proposal. Each element's binding energies are tied to one measured line, so the functionals' agreement on their size shows little, and it's their changes between members that test them. The runs have a frozen core, and on our test molecules r²SCAN's 2p shifts of Al, Si, P and S were on average 6 to 7% larger than all-electron PySCF's, by up to 0.6 eV, and some metals' were off by as large a share or more. A small shift whose initial- and final-state parts nearly cancel can be off by a larger one. A member with unlike atoms of an element gives the sort that its note names. Unless the quantity names an element, that atom can be of another element from one member to the next, as the one that binds comes first. Outside metals each face has its own zero, its vacuum level, so a change of binding energy between faces includes that of their potentials, and spectra wouldn't show it as it stands. Members can differ in their site and coverage, and their own records have the known errors."], "members": [{"member": "bare CoSi₂(111), ending in a Si–Co–Si trilayer", "note": "1s of F, bonded to Si of the surface; its sort is unchecked against measurements", "r²SCAN": 684.51, "RPBE": 684.52, "PBEsol": 684.59}, {"member": "bare NiSi(010), in the setting Pnma, whose b is the shortest axis", "note": "1s of F, bonded to Si of the surface; its sort is unchecked against measurements", "r²SCAN": 685.02, "RPBE": 684.98, "PBEsol": 685.04}], "agreement": {"margin": 0.1, "all methods": {"on_each_member's_sign": {"agree": 2, "disagree": 0}, "on_each_pair's_order": {"agree": 1, "disagree": 0}}, "RPBE against r²SCAN": {"on_each_member's_sign": {"agree": 2, "disagree": 0}, "on_each_pair's_order": {"agree": 1, "disagree": 0}, "mean_difference": -0.015, "mean_absolute_difference_as_percent_of_the_mean_size": 0.0, "mean_absolute_difference_in_changes_between_members_as_percent_of_their_mean_size": 9.8}, "PBEsol against r²SCAN": {"on_each_member's_sign": {"agree": 2, "disagree": 0}, "on_each_pair's_order": {"agree": 1, "disagree": 0}, "mean_difference": 0.05, "mean_absolute_difference_as_percent_of_the_mean_size": 0.0, "mean_absolute_difference_in_changes_between_members_as_percent_of_their_mean_size": 11.8}}}, {"quantity": "shift from free BF3's F bonded to B, in eV", "methods_and_checks": ["Plane-wave PAW DFT in VASP 6.6.1, as the difference of total energies with and without a core hole, corrected on a surface for the hole's periodic images. Each functional takes the same structure, which r²SCAN+rVV10 in our DFT code relaxed, mostly from a learned potential's proposal. Each element's binding energies are tied to one measured line, so the functionals' agreement on their size shows little, and it's their changes between members that test them. The runs have a frozen core, and on our test molecules r²SCAN's 2p shifts of Al, Si, P and S were on average 6 to 7% larger than all-electron PySCF's, by up to 0.6 eV, and some metals' were off by as large a share or more. A small shift whose initial- and final-state parts nearly cancel can be off by a larger one. A member with unlike atoms of an element gives the sort that its note names. Unless the quantity names an element, that atom can be of another element from one member to the next, as the one that binds comes first. Outside metals each face has its own zero, its vacuum level, so a change of binding energy between faces includes that of their potentials, and spectra wouldn't show it as it stands. Members can differ in their site and coverage, and their own records have the known errors."], "members": [{"member": "bare CoSi₂(111), ending in a Si–Co–Si trilayer", "note": "1s of F, bonded to Si of the surface; counted from free BF3's F bonded to B; its sort is unchecked against measurements", "r²SCAN": -5.01, "RPBE": -5.04, "PBEsol": -5.0}, {"member": "bare NiSi(010), in the setting Pnma, whose b is the shortest axis", "note": "1s of F, bonded to Si of the surface; counted from free BF3's F bonded to B; its sort is unchecked against measurements", "r²SCAN": -5.06, "RPBE": -5.1, "PBEsol": -5.01}], "agreement": {"margin": 0.1, "all methods": {"on_each_member's_sign": {"agree": 2, "disagree": 0}, "on_each_pair's_order": {"agree": 0, "disagree": 0, "too_close_to_tell": 1}}, "RPBE against r²SCAN": {"on_each_member's_sign": {"agree": 2, "disagree": 0}, "on_each_pair's_order": {"agree": 0, "disagree": 0, "too_close_to_tell": 1}, "mean_difference": -0.035, "mean_absolute_difference_as_percent_of_the_mean_size": 0.7, "mean_absolute_difference_in_changes_between_members_as_percent_of_their_mean_size": null}, "PBEsol against r²SCAN": {"on_each_member's_sign": {"agree": 2, "disagree": 0}, "on_each_pair's_order": {"agree": 0, "disagree": 0, "too_close_to_tell": 1}, "mean_difference": 0.03, "mean_absolute_difference_as_percent_of_the_mean_size": 0.6, "mean_absolute_difference_in_changes_between_members_as_percent_of_their_mean_size": null}}}, {"quantity": "shift from the substrate's own line, of a surface atom that the species has changed, in eV", "methods_and_checks": ["Plane-wave PAW DFT in VASP 6.6.1, as the difference of total energies with and without a core hole, corrected on a surface for the hole's periodic images. Each functional takes the same structure, which r²SCAN+rVV10 in our DFT code relaxed, mostly from a learned potential's proposal. Each element's binding energies are tied to one measured line, so the functionals' agreement on their size shows little, and it's their changes between members that test them. The runs have a frozen core, and on our test molecules r²SCAN's 2p shifts of Al, Si, P and S were on average 6 to 7% larger than all-electron PySCF's, by up to 0.6 eV, and some metals' were off by as large a share or more. A small shift whose initial- and final-state parts nearly cancel can be off by a larger one. A member with unlike atoms of an element gives the sort that its note names. Unless the quantity names an element, that atom can be of another element from one member to the next, as the one that binds comes first. Outside metals each face has its own zero, its vacuum level, so a change of binding energy between faces includes that of their potentials, and spectra wouldn't show it as it stands. Members can differ in their site and coverage, and their own records have the known errors."], "members": [{"member": "bare CoSi₂(111), ending in a Si–Co–Si trilayer", "note": "2p3/2 of surface Co bonded to 7 Si, and to B of the species; its sort is unchecked against measurements", "r²SCAN": 0.05, "RPBE": 0.03, "PBEsol": 0.03}, {"member": "bare NiSi(010), in the setting Pnma, whose b is the shortest axis", "note": "2p3/2 of surface Si bonded to 4 Ni and Si, and to F of the species; its sort is unchecked against measurements", "r²SCAN": 0.47, "RPBE": 0.41, "PBEsol": 0.41}], "agreement": {"margin": 0.1, "all methods": {"on_each_member's_sign": {"agree": 1, "disagree": 0, "too_close_to_tell": 1}, "on_each_pair's_order": {"agree": 1, "disagree": 0}}, "RPBE against r²SCAN": {"on_each_member's_sign": {"agree": 1, "disagree": 0, "too_close_to_tell": 1}, "on_each_pair's_order": {"agree": 1, "disagree": 0}, "mean_difference": -0.04, "mean_absolute_difference_as_percent_of_the_mean_size": 15.4, "mean_absolute_difference_in_changes_between_members_as_percent_of_their_mean_size": 9.5}, "PBEsol against r²SCAN": {"on_each_member's_sign": {"agree": 1, "disagree": 0, "too_close_to_tell": 1}, "on_each_pair's_order": {"agree": 1, "disagree": 0}, "mean_difference": -0.04, "mean_absolute_difference_as_percent_of_the_mean_size": 15.4, "mean_absolute_difference_in_changes_between_members_as_percent_of_their_mean_size": 9.5}}}]}